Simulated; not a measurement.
{"formula": "Ba2Au3InGe4", "space_group": "P-4m2", "property": "orbital make-up of the electronic states", "method": {"name": "r²SCAN, with Löwdin's projections of the states", "program": "our DFT code", "known_error": "In our tests on 61 crystals, our DFT code and VASP agreed within 0.05 eV on a centre and 1 point on a share nine times in ten, but another choice of orbitals often changes a share by 10 to 60% of itself, and typically moves a centre by 0.1 eV, or by 0.3 for an early metal's d and 0.7 for a metal's p."}, "notes": ["Our DFT code projects the states on free atoms' orbitals, made orthogonal by Löwdin's method, and our own script averages over energy, so counts and shares are approximate.", "A shell's centre is the mean energy of the middle 80% of its filled states, over all its element's atoms, and its marks are the means around their 10% and 90% points. Its count includes its share of the bonds, so a formally empty shell has one too.", "Energies are from the Fermi level, and states are counted down to −12 eV, or −17 for Ba 5p, In 5s, In 5p, Ge 4s and Ge 4p. A shell may have gaps between its marks, so its centre is a mean and needn't be a level. Weight in a distant band can pull a mark far out, and the centre too.", "Densities of states are of both spins, and are converged to about 5%, except beside narrow peaks and in dips. Those at the Fermi level are averaged over about 0.1 eV, so beside a steep edge they take in its tail.", "The rest of the states lies in shells that aren't named, such as most elements' outer s, or in no orbital, as between the atoms. Most metals' empty p shells aren't projected on, so their neighbours' counts and shares take in part of that weight.", "The empty d shell of Ba is projected on for the shares, and not for the counts.", "The d shell of Ba is wide enough to take in part of the neighbours' states, so its weight at the Fermi level can be too high.", "These states are calculated without spin–orbit coupling, which would split Au 5d, Ba 5p and In 5p."], "structure": {"cell": {"a": 4.618, "c": 10.96}, "sites": [["Ba", "2g", 0, 0.5, 0.2582], ["Au", "1a", 0, 0, 0], ["Au", "2g", 0, 0.5, 0.6187], ["In", "1b", 0.5, 0.5, 0], ["Ge", "1c", 0.5, 0.5, 0.5], ["Ge", "1d", 0, 0, 0.5], ["Ge", "2g", 0, 0.5, 0.8572]], "relaxed_in": "r²SCAN", "starting_structure": "a calculated one from the Alexandria database"}, "values": {"filled_shells": {"Ba 5p": {"electrons_per_atom": 6.0, "centre_eV": -13.56, "lower_mark_eV": -13.7, "upper_mark_eV": -12.5}, "Au 5d": {"electrons_per_atom": 9.6, "centre_eV": -4.94, "lower_mark_eV": -6.1, "upper_mark_eV": -3.4}, "In 5s": {"electrons_per_atom": 1.2, "centre_eV": -5.94, "lower_mark_eV": -9.9, "upper_mark_eV": -2.1}, "In 5p": {"electrons_per_atom": 2.1, "centre_eV": -4.23, "lower_mark_eV": -10.0, "upper_mark_eV": -1.0}, "Ge 4s": {"electrons_per_atom": 1.6, "centre_eV": -8.3, "lower_mark_eV": -10.4, "upper_mark_eV": -2.6}, "Ge 4p": {"electrons_per_atom": 3.2, "centre_eV": -2.96, "lower_mark_eV": -6.8, "upper_mark_eV": -0.5}}, "states_at_the_fermi_level_per_eV_per_atom": 0.33, "mean_states_per_eV_per_atom_in_ranges_from_the_fermi_level": {"−1.5 to 0 eV": 0.46, "−0.3 to 0 eV": 0.38, "0 to 0.3 eV": 0.29, "0 to 1.5 eV": 0.27}, "shares_at_the_fermi_level_percent": {"Ge 4p": 51, "Ba 5d": 18, "Au 5d": 11, "In 5p": 4, "Ge 4s": 4, "In 5s": 2, "the rest": 9}, "states_at_the_fermi_level_per_eV_per_atom_of_its_element": {"Ba 5d": 0.31, "Au 5d": 0.12, "In 5s": 0.066, "In 5p": 0.15, "Ge 4s": 0.036, "Ge 4p": 0.43}}, "ground_state": {"method": "r²SCAN", "program": "our DFT code", "energy_above_hull_meV_per_atom": 17, "magnetic_order": "none"}, "repeats": [{"of": "the analysis of the shells", "report": ["Our own script projected VASP's r²SCAN states of our DFT code's structure on free atoms' orbitals, made orthogonal by Löwdin's method, so counts and shares are approximate.", "Filled states per atom, of the shells that this analysis covers, with their centre, and in brackets their mean energies around the 10% and the 90% mark: Ba 5p, 6.0 electrons at −13.55 eV (−13.73 to −12.50); Au 5d, 9.6 electrons at −4.97 eV (−6.13 to −3.42); In 5s, 1.2 electrons at −5.92 eV (−9.90 to −2.06); In 5p, 2.1 electrons at −4.26 eV (−9.96 to −1.02); Ge 4s, 1.6 electrons at −8.27 eV (−10.46 to −2.62); Ge 4p, 3.2 electrons at −2.96 eV (−6.94 to −0.54).", "Energies are from the Fermi level, and states are counted down to −12 eV, or −17 for Ba 5p, In 5s, In 5p, Ge 4s and Ge 4p. A shell may have gaps between its marks, and a little weight in a distant band can pull either one far out."]}, {"of": "the analysis of the Fermi level", "report": ["Our own script projected VASP's r²SCAN states of our DFT code's structure on free atoms' orbitals, made orthogonal by Löwdin's method, so counts and shares are approximate.", "States at the Fermi level, per eV and per atom of each element: Ba 5d 0.327, Au 5d 0.123, In 5s 0.070, In 5p 0.154, Ge 4s 0.039 and Ge 4p 0.457. So the states there are 18% Ba 5d, 10% Au 5d, 2% In 5s, 4% In 5p, 4% Ge 4s, 52% Ge 4p and 9% in other orbitals. The d shell of Ba is wide enough to take in part of its neighbours' states, so its share can be too high.", "All the states, of both spins, per eV and atom: 0.355 at the Fermi level. Below it they average 0.381 over 0.3 eV and 0.463 over 1.5 eV, and above it 0.293 and 0.271.", "Within 1.5 eV of the Fermi level, and averaged over about 0.1 eV, that density is highest (0.61) at the lower end of that range. It is lowest (0.19) at +1.10 eV."]}], "notes_on_the_results": {"notes": ["Within 1.5 eV of the Fermi level the density of states, per eV and atom and averaged over about 0.1 eV, is highest (0.61) at the lower end of that range. Within 1.5 eV of the Fermi level it is lowest (0.19) at +1.10 eV."]}, "run_times": {"this_property": ["Our DFT code, r²SCAN single point with density of states, 2 runs (10 atoms, 256 k-points, 1,176-point k-mesh for the density of states): 31 to 36 s each on 16 vCPUs (AMD EPYC).", "Of these, the runs added for the analysis of the shells (methods run: r²SCAN) used 9.6 vCPU-minutes.", "Of these, the runs added for the analysis of the Fermi level (methods run: r²SCAN) used 8.3 vCPU-minutes.", "A calculation may also rest on runs that weren't added for it."]}}